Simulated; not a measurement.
{"formula": "V2O5", "space_group": "C2/c", "property": "electric field gradients and quadrupole couplings", "method": {"name": "r²SCAN", "program": "dft", "known_error": "In our tests on 74 crystals, 83 quadrupole couplings of various elements lay typically 10% from the measured ones, and within 25% four times in five, though small ones can be far off."}, "notes": ["The gradients are for atoms at rest. Vzz is the tensor's principal value of largest size. A coupling is the size of eQVzz/h, for the isotope's tabulated quadrupole moment Q (Stone, IAEA, INDC(NDS)-0833, 2021). A site's number counts its element's sites in the structure's order.", "The remaining notes are on the crystal's structure and ground state.", "A real form can lie above another if it is made at high pressure or temperature. DFT can also misrank two forms, as r²SCAN puts rutile above anatase, and hcp Co above bcc.", "The gap in r²SCAN is typically 20 to 30% too narrow, by our tests."], "caution": "Some of these results are doubtful; see the notes after them.", "values": {"sites": {"V": {"Vzz_1e21_V_per_m2": 4.62, "asymmetry": 0.43, "Vzz_axis": "at 71° to its shortest bond (to O)", "isotope": "51V", "quadrupole_coupling_size_MHz": 5.8, "highest_NQR_line_MHz": 1.22}, "O1": {"Vzz_1e21_V_per_m2": 4.03, "asymmetry": 0.86, "isotope": "17O", "quadrupole_coupling_size_MHz": 2.49, "highest_NQR_line_MHz": 0.675}, "O2": {"Vzz_1e21_V_per_m2": -1.65, "asymmetry": 0.84, "isotope": "17O", "quadrupole_coupling_size_MHz": 1.02, "highest_NQR_line_MHz": 0.278}, "O3": {"Vzz_1e21_V_per_m2": -4.83, "asymmetry": 0.49, "isotope": "17O", "quadrupole_coupling_size_MHz": 2.99, "highest_NQR_line_MHz": 0.86}}}, "measured": ["Measured on V2O5 (Pmmn): field gradient asymmetry 0.04 (for V, by nuclear magnetic resonance, on a single crystal).", "Measured on V2O5 (Pmmn): quadrupole coupling 0.805 MHz (for V, for ⁵¹V, by nuclear magnetic resonance, on a single crystal)."], "structure": {"cell": {"a": 11.847, "b": 4.646, "c": 5.343, "beta": 103.85}, "sites": [["V", "8f", 0.1413, 0.2388, 0.24], ["O", "4e", 0, 0.1147, 0.25], ["O", "8f", 0.1094, 0.4375, 0.982], ["O", "8f", 0.2039, 0.0681, 0.6326]], "relaxed_in": "r²SCAN", "starting_structure": "a calculated one from the Materials Project"}, "ground_state": {"method": "r²SCAN", "program": "dft", "energy_above_hull_meV_per_atom": 47, "magnetic_order": "none"}, "notes_on_the_results": {"notes": ["By Löwdin's projections, V's d orbitals hold 3.18 electrons, and dxy + dx²−y² − (dxz + dyz)/2 − dz² is +0.14, with z along the axis of Vzz. These counts move charge from anions to cations, so they compare only between sites with like neighbours, and to about 0.03 electron. A positive imbalance makes Vzz more positive, but uneven p orbitals, which aren't counted, often outweigh it.", "Where the asymmetry is near 1, Vzz's sign and axis say little.", "The remaining notes are on the crystal's structure and ground state.", "The crystal lies 47 meV per atom above another structure of this formula, one from our own calculations in space group P4/nmm."]}, "run_times": {"this_property": ["r²SCAN single point with electric field gradients (14 atoms, 280 k-points): 11 s on 4 vCPUs (AMD EPYC).", "r²SCAN single point (14 atoms, 280 k-points): 12 s on 4 vCPUs (AMD EPYC).", "Together these used 92 vCPU-seconds."]}}